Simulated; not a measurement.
{"formula": "La2Ni3GaSn4", "space_group": "P-4m2", "property": "Bader charges", "method": {"name": "r²SCAN, with Bader's analysis of the density", "program": "our DFT code", "known_error": "In our tests on over 100 crystals, our DFT code's and VASP's mean charges of an element differed by 0.01 e in the median, and by about 0.3 e at most, in perchlorates, where our DFT code's match a calculation with all the electrons."}, "notes": ["Sites are numbered by element in the order of the structure's list, and are given only where an element's atoms differ by 0.05 e or more.", "A Bader charge is not an oxidation state: in a salt it's usually smaller, and in an alloy it also counts how the atoms share the space.", "Our own script averages the atoms' charges, and gives any maximum of the density on a bond between two like atoms of a non-metal or metalloid to those atoms.", "Electrons between the atoms, as in an electride, count as an atom's unless the density has a maximum there.", "The values leave out spin–orbit coupling."], "structure": {"cell": {"a": 4.471, "c": 10.508}, "sites": [["La", "2g", 0, 0.5, 0.2503], ["Ni", "1a", 0, 0, 0], ["Ni", "2g", 0, 0.5, 0.6208], ["Ga", "1b", 0.5, 0.5, 0], ["Sn", "1c", 0.5, 0.5, 0.5], ["Sn", "1d", 0, 0, 0.5], ["Sn", "2g", 0, 0.5, 0.8595]], "relaxed_in": "r²SCAN", "starting_structure": "a calculated one from the Alexandria database"}, "values": {"mean_charges_e": {"La": 1.49, "Ni": -0.62, "Ga": -0.2, "Sn": -0.23}, "charges_of_unlike_sites_e": {"Ni1": -0.49, "Ni2": -0.68, "Sn1": -0.09, "Sn2": -0.08, "Sn3": -0.38}, "mean_basin_volumes_Å3": {"La": 22.9, "Ni": 17.1, "Ga": 18.9, "Sn": 23.5}}, "ground_state": {"method": "r²SCAN", "program": "our DFT code", "energy_above_hull_meV_per_atom": 73, "magnetic_order": "none"}, "run_times": {"this_property": ["Our DFT code, r²SCAN single point with Bader charges (10 atoms, 432 k-points): 52 s on 4 vCPUs (AMD EPYC)."]}}